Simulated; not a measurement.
{"formula": "AgMg(CO3)2", "space_group": "P-1", "property": "quasiparticle band gap", "method": {"name": "G₀W₀ from r²SCAN, without phonons or spin–orbit coupling", "program": "VASP 6.6.1", "known_error": "We have no test on such magnets, and in our tests on 16 magnetic insulators of 3d metals, G₀W₀ from r²SCAN missed the measured gap, mostly an optical one, by 0.35 eV on average and by 1.1 at worst, and was usually too narrow."}, "notes": ["Whether the gap is direct is judged in the zone of the magnetic cell, which is twice as large as the crystal's primitive cell and folds its bands.", "Spin–orbit coupling on Ag could move the gap by tenths of an eV or more, either way.", "VASP gives the quasiparticle levels, in the ground state's magnetic order, and our own scripts extrapolate them in k-points and basis and interpolate them between k-points.", "The remaining notes are on the crystal's structure and ground state.", "r²SCAN can choose the wrong magnetic order, or give one to a crystal that really has none."], "structure": {"cell": {"a": 4.727, "b": 4.796, "c": 5.708, "alpha": 88.63, "beta": 67.77, "gamma": 61.79}, "sites": [["Ag", "1a", 0, 0, 0], ["Mg", "1g", 0, 0.5, 0.5], ["C", "2i", 0.4693, 0.7799, 0.2659], ["O", "2i", 0.2317, 0.0572, 0.2528], ["O", "2i", 0.2439, 0.2466, 0.7366], ["O", "2i", 0.427, 0.5388, 0.2792]], "relaxed_in": "r²SCAN", "starting_structure": "a calculated one from the Alexandria database"}, "values": {"band_gap_eV": 2.31, "gap_type": "indirect, but nearly direct", "least_direct_gap_eV": 2.44, "numerical_error_eV": 0.17, "band_gap_with_spin_orbit_eV": null, "band_gap_in_r²SCAN_eV": 0.66, "quasiparticle_weight_at_valence_top": 0.7, "quasiparticle_weight_at_conduction_bottom": 0.7}, "ground_state": {"method": "r²SCAN", "program": "our DFT code", "energy_above_hull_meV_per_atom": 7, "band_gap_eV": 0.66, "magnetic_order": "antiferromagnetic"}, "notes_on_the_results": {"notes": ["By their charge within the atoms' spheres, at the nearest k-points that were calculated, the states at the top are 61% O p and 26% Ag d, and those at the bottom 44% Ag d and 43% O p. In these runs r²SCAN's own gap is 0.66 eV. The electrons' permittivity ε∞, in the RPA on r²SCAN's orbitals, is 3.9 on the finest mesh. The quasiparticles' weights Z are 0.70 at the top and 0.70 at the bottom.", "Convergence: meshes of 8, 12 and 18 k-points, with the screening and the empty bands cut off at 100 eV, put the two edge states 2.28 eV apart. Extrapolating the mesh changes that by +0.01 eV, and extrapolating the basis by +0.02 eV. These steps are numerical, and only their sum is G₀W₀'s gap. The basis's effect was found on a coarse mesh, in the chemical cell with parallel spins, with cutoffs of up to 400 eV, and carried to these states by a fit on their orbitals. The gap's numerical error is about ±0.17 eV, mostly from the basis.", "With spin–orbit coupling and the spins along c, the gap is 2.32 eV. The shifts are those of like states in self-consistent r²SCAN+U, at the edges' k-points and others near them in energy. That run has a U of 4 eV, starts from the collinear filling of the d orbitals, and tries no other. These values with the coupling are unsure, since on Ag the coupling may be strong enough to reorder a shell or to bring another level to the gap, which such shifts would miss.", "The remaining notes are on the crystal's structure and ground state.", "The crystal's relaxation began in space group R-3 with 10 atoms in the primitive cell, and didn't keep that symmetry."]}, "run_times": {"this_property": ["Our DFT code, r²SCAN single point with band energies (20 atoms, 192 k-points, bands at 11 k-points, spin-polarised): 14 s on 16 vCPUs (Intel Xeon)."]}}